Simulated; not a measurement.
{"series": "Ions by the loss of NMe3 from MCl5(NMe3), in the gas", "what_changes": "the central atom, M", "about": "These values are gathered from the members' own records, and the series may have further members that aren't given here. A pair of members is compared in the methods that have both. The methods disagree on it if two put it in opposite orders, each by more than any stated margin, and it's otherwise too close to tell if one is within that margin. Signs are counted likewise. A percentage is null where the mean size is within the margin. Agreement between methods doesn't show that they're right.", "quantities": [{"quantity": "the threshold at 0 K of dissociative ionisation, in eV", "methods_and_checks": ["A threshold is the least energy that an electron has to bring for the parts at rest, with no barrier or resonance calculated, and a negative one means that the step gives out energy. Single points in PySCF, in a triple-zeta basis with diffuse functions (quadruple zeta for CCSD(T)), on ωB97X-D3(BJ) structures, with a shared spin–orbit shift and, unless the value is vertical, zero-point energy. A member may never have been made. Each ion has the lowest form that any start reached. Other isomers weren't searched for, and may lie lower. The check that follows covers only the members that are marked as within it. On 16 measured thresholds of dissociative ionisation (of halomethanes, three hydrides and three carbonyls), ωB97M-V is off by a mean of 0.25 eV (2.1%), which passes the limit of 3% that was set beforehand, as do its trends."], "members": [{"member": "e⁻ + NbCl5(NMe3) → NbCl5⁺ + NMe3 + 2 e⁻", "ωB97M-V": 11.17, "PBE0-D3(BJ)": 10.93, "r²SCAN-D4": 10.87, "B2GP-PLYP-D3(BJ)": 11.21}, {"member": "e⁻ + TaCl5(NMe3) → TaCl5⁺ + NMe3 + 2 e⁻", "ωB97M-V": 11.41, "PBE0-D3(BJ)": 11.14, "r²SCAN-D4": 11.06, "B2GP-PLYP-D3(BJ)": 11.46}, {"member": "e⁻ + MoCl5(NMe3) → MoCl5⁺ + NMe3 + 2 e⁻", "note": "ωB97M-V lies 0.33 eV outside the other functionals' range for this value, so the main value is unsure. In smaller compounds of transition metals where it did so, CCSD(T) usually lay towards the others.", "ωB97M-V": 10.36, "PBE0-D3(BJ)": 10.03, "r²SCAN-D4": 9.72, "B2GP-PLYP-D3(BJ)": 9.9}, {"member": "e⁻ + WCl5(NMe3) → WCl5⁺ + NMe3 + 2 e⁻", "ωB97M-V": 9.93, "PBE0-D3(BJ)": 9.58, "r²SCAN-D4": 9.33, "B2GP-PLYP-D3(BJ)": 9.63}], "agreement": {"margin": 0.05, "all methods": {"on_each_member's_sign": {"agree": 4, "disagree": 0}, "on_each_pair's_order": {"agree": 6, "disagree": 0}}, "PBE0-D3(BJ) against ωB97M-V": {"on_each_member's_sign": {"agree": 4, "disagree": 0}, "on_each_pair's_order": {"agree": 6, "disagree": 0}, "mean_difference": -0.297, "mean_absolute_difference_as_percent_of_the_mean_size": 2.8, "mean_absolute_difference_in_changes_between_members_as_percent_of_their_mean_size": 7.4}, "r²SCAN-D4 against ωB97M-V": {"on_each_member's_sign": {"agree": 4, "disagree": 0}, "on_each_pair's_order": {"agree": 6, "disagree": 0}, "mean_difference": -0.472, "mean_absolute_difference_as_percent_of_the_mean_size": 4.4, "mean_absolute_difference_in_changes_between_members_as_percent_of_their_mean_size": 24.2}, "B2GP-PLYP-D3(BJ) against ωB97M-V": {"on_each_member's_sign": {"agree": 4, "disagree": 0}, "on_each_pair's_order": {"agree": 6, "disagree": 0}, "mean_difference": -0.167, "mean_absolute_difference_as_percent_of_the_mean_size": 2.0, "mean_absolute_difference_in_changes_between_members_as_percent_of_their_mean_size": 35.6}}}, {"quantity": "the threshold at 0 K of dissociative attachment, with the electron on what remains, in eV", "methods_and_checks": ["A threshold is the least energy that an electron has to bring for the parts at rest, with no barrier or resonance calculated, and a negative one means that the step gives out energy. Single points in PySCF, in a triple-zeta basis with diffuse functions (quadruple zeta for CCSD(T)), on ωB97X-D3(BJ) structures, with a shared spin–orbit shift and, unless the value is vertical, zero-point energy. A member may never have been made. Each ion has the lowest form that any start reached. Other isomers weren't searched for, and may lie lower. Thresholds of attachment aren't checked against measurements."], "members": [{"member": "e⁻ + NbCl5(NMe3) → NbCl5⁻ + NMe3", "ωB97M-V": -2.45, "PBE0-D3(BJ)": -2.27, "r²SCAN-D4": -2.1, "B2GP-PLYP-D3(BJ)": -2.01}, {"member": "e⁻ + TaCl5(NMe3) → TaCl5⁻ + NMe3", "ωB97M-V": -1.62, "PBE0-D3(BJ)": -1.48, "r²SCAN-D4": -1.37, "B2GP-PLYP-D3(BJ)": -1.25}, {"member": "e⁻ + MoCl5(NMe3) → MoCl5⁻ + NMe3", "ωB97M-V": -3.5, "PBE0-D3(BJ)": -3.24, "r²SCAN-D4": -3.05, "B2GP-PLYP-D3(BJ)": -2.96}, {"member": "e⁻ + WCl5(NMe3) → WCl5⁻ + NMe3", "ωB97M-V": -2.47, "PBE0-D3(BJ)": -2.26, "r²SCAN-D4": -2.13, "B2GP-PLYP-D3(BJ)": -2.05}], "agreement": {"margin": 0.05, "all methods": {"on_each_member's_sign": {"agree": 4, "disagree": 0}, "on_each_pair's_order": {"agree": 5, "disagree": 0, "too_close_to_tell": 1}}, "PBE0-D3(BJ) against ωB97M-V": {"on_each_member's_sign": {"agree": 4, "disagree": 0}, "on_each_pair's_order": {"agree": 5, "disagree": 0, "too_close_to_tell": 1}, "mean_difference": 0.198, "mean_absolute_difference_as_percent_of_the_mean_size": 7.9, "mean_absolute_difference_in_changes_between_members_as_percent_of_their_mean_size": 6.9}, "r²SCAN-D4 against ωB97M-V": {"on_each_member's_sign": {"agree": 4, "disagree": 0}, "on_each_pair's_order": {"agree": 5, "disagree": 0, "too_close_to_tell": 1}, "mean_difference": 0.348, "mean_absolute_difference_as_percent_of_the_mean_size": 13.8, "mean_absolute_difference_in_changes_between_members_as_percent_of_their_mean_size": 10.8}, "B2GP-PLYP-D3(BJ) against ωB97M-V": {"on_each_member's_sign": {"agree": 4, "disagree": 0}, "on_each_pair's_order": {"agree": 5, "disagree": 0, "too_close_to_tell": 1}, "mean_difference": 0.443, "mean_absolute_difference_as_percent_of_the_mean_size": 17.6, "mean_absolute_difference_in_changes_between_members_as_percent_of_their_mean_size": 9.4}}}]}